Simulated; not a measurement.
{"material": "amorphous SiO₂/largely crystalline HfO₂ with an oxide layer of 75% Tc and 25% Nb", "family": "dipole layers between amorphous silica and largely crystalline hafnia", "design": {"dopant": "Nb", "codopant": "Tc", "share": 75}, "added_cations_1e14_per_cm2": {"Nb": 1.81, "Tc": 5.44}, "method": "Learned potentials made this structure. NEP89 quenched the two films, and PET-MAD relaxed them, and then, with every mass set to 25 u, melted the middle of the stack at 5000 K, held it at 3200 K for 4.5 ps, cooled it to 1400 K in 9 ps and then to 100 K, and relaxed it. r²SCAN at 500 eV (PAW, Γ point, dipole correction) then relaxed it for up to 12 steps, towards 0.12 eV/Å. Atoms tagged 0 stayed where the potentials put them, and those tagged 2 moved as one body. The undoped stacks' and crystalline oxides' values were calculated beforehand in the DFT code, with the same PAW files. A threshold shift is the vacuum step of a blank, which is the same stack with a layer of HfO₂, less this stack's. In trials with Tc alone, no chain of bonds joined the silica to the hafnia in 8 of 11 cells. The shift of such a cell is that of two separate faces with the oxide between them, and not of a bonded gate stack.", "check_against_measurements": "This method missed its check: for six elements, differences between mean shifts were 0.32 V off, where 0.25 was allowed and predicting no change gives 0.44. That supports a large change's direction, and not its size. The other quantities are unchecked. No measured shift was compared for Nb. No measured shift was compared for Tc.", "limits": "There is no silicon channel, gate metal or fixed charge, and the layer was put at the interface by hand. The potentials have no explicit long-range electrostatics. PET-MAD's energies favour large dipoles more than r²SCAN's do, so it probably exaggerates differences between layers. The slab's free faces can set its gap. The melt's height is fixed by an assumed volume for each oxide, which the added thickness mostly repeats.", "note": "This is one small glass. Its step scatters from glass to glass by 0.6 to 1.2 V, depending on the layer, so only the mean of many is a prediction. A state's shares are as the DFT code divides it among the atoms, and another division would give other shares.", "zero_of_the_shifts": "The blank only adds HfO₂ to HfO₂, which should shift nothing, yet its vacuum step lies 0.26 ± 0.05 V from that of the stack with no layer, for an unknown cause. So the zero of these shifts is unsure by about that much, and those from the blank were mostly more negative than the measured ones.", "r2SCAN": {"vacuum_step_hafnia_less_silica_eV": -2.423, "slab_gap_eV": 1.143, "highest_filled_state_shares": {"O": 0.95, "Si": 0.03, "Hf": 0.0, "Tc": 0.02, "Nb": 0.0}, "lowest_empty_state_shares": {"O": 0.48, "Si": 0.0, "Hf": 0.02, "Tc": 0.49, "Nb": 0.01}, "threshold_shift_V": 0.874, "largest_force_left_eV_per_angstrom": 0.111, "dopants": {"Nb": {"effective_coordination_number": 4.28, "oxygen_bond_angstrom": 1.911, "share_of_its_oxygens_on_Si": 0.0, "share_of_its_oxygens_on_Hf": 1.0}, "Tc": {"effective_coordination_number": 4.05, "oxygen_bond_angstrom": 1.739, "share_of_its_oxygens_on_Si": 0.19, "share_of_its_oxygens_on_Hf": 0.37}}, "Si_O_Si_bridges": 45, "oxygens_on_one_Si": 6, "O_O_bonds": 0}, "structure_from_the_learned_potentials": {"cell_angstrom": [10.5, 10.5, 32.0], "elements": "O O Si O O O O O O O Si O O O Si Si O O Si Si O O Si Si O O Si O Si Si O Si Si Si Si Si O Si Si O Si O Si O O O O O Si O O O O O O Si O O O O O O O Si O O Si O O O O O Hf O O Hf O O O O O Hf Hf Hf O Hf O O O O Hf O O O Hf O O Hf Hf O O O O O O O Hf O O O Hf Hf Hf O O O O O O O O Hf O O O Hf Hf Hf O Hf O Hf O O Hf O O O O Hf Hf Hf O O O O O O Tc O O O Tc Tc O O O O O Tc Tc O O O O Nb Tc O O O O O O Nb O O O O", "tags": "0101110100101101000010010111110001110000000001010000111101111101111110002112122122111122222122111122112112122111211221212211211212222112112212211111111111111111111111111111111111", "positions_angstrom": [[8.918, 8.432, 8.459], [3.23, 0.036, 12.358], [9.775, 1.052, 7.225], [7.953, 10.137, 10.23], [9.708, 8.22, 11.047], [5.565, 0.48, 11.116], [4.837, 8.443, 8.057], [0.304, 6.064, 12.326], [6.283, 1.078, 8.673], [0.777, 1.049, 6.638], [5.825, 7.335, 11.252], [5.702, 6.305, 5.629], [0.9, 0.711, 11.248], [4.908, 6.69, 10.063], [7.134, 6.383, 6.501], [2.076, 1.188, 12.287], [3.78, 4.45, 5.374], [2.109, 9.531, 5.513], [1.842, 8.138, 6.355], [5.511, 2.351, 8.027], [8.778, 7.386, 13.373], [2.535, 3.349, 7.328], [4.111, 5.93, 6.024], [8.494, 3.435, 10.515], [6.579, 3.515, 7.804], [7.28, 2.539, 15.757], [0.317, 1.642, 10.053], [5.014, 4.066, 11.493], [10.165, 7.554, 12.451], [8.474, 8.618, 10.024], [4.159, 5.885, 7.648], [8.142, 3.76, 7.527], [2.794, 3.078, 8.897], [0.858, 2.561, 14.738], [3.398, 4.023, 11.426], [1.459, 5.36, 13.264], [8.94, 2.442, 6.926], [2.239, 0.499, 6.211], [9.228, 8.556, 6.868], [8.087, 7.658, 6.099], [5.133, 6.892, 8.492], [8.111, 5.044, 6.502], [3.501, 2.99, 6.063], [4.367, 2.756, 9.096], [4.866, 2.257, 6.553], [10.007, 2.86, 10.777], [2.849, 6.98, 5.706], [7.747, 4.539, 11.432], [3.508, 9.333, 8.386], [3.264, 0.193, 7.492], [6.653, 6.576, 8.043], [2.259, 8.384, 7.924], [7.215, 7.73, 10.517], [2.801, 5.164, 12.402], [2.849, 2.552, 11.864], [4.334, 9.961, 11.333], [0.204, 7.961, 6.411], [2.712, 4.31, 9.965], [7.489, 2.188, 10.563], [6.074, 6.262, 12.407], [4.995, 8.581, 11.866], [1.363, 1.404, 13.703], [8.663, 4.085, 9.038], [6.836, 0.799, 10.172], [3.53, 9.712, 9.938], [9.82, 2.481, 15.148], [6.328, 4.649, 12.277], [1.676, 2.027, 9.282], [1.1, 3.989, 13.995], [9.102, 10.183, 6.616], [2.8, 1.732, 5.28], [9.939, 0.973, 8.845], [10.282, 8.006, 26.293], [5.107, 1.036, 19.305], [3.412, 2.402, 21.126], [6.782, 2.758, 26.295], [10.312, 5.282, 21.213], [1.535, 4.052, 26.667], [3.282, 1.283, 24.906], [3.28, 7.618, 20.86], [10.28, 9.258, 24.709], [3.282, 2.757, 26.293], [8.669, 6.587, 21.499], [10.316, 9.155, 22.536], [1.209, 2.603, 22.302], [10.263, 3.856, 22.667], [8.532, 1.613, 26.72], [3.282, 6.534, 24.908], [6.783, 6.533, 24.907], [8.531, 9.302, 26.667], [8.532, 5.421, 25.194], [8.603, 10.438, 23.006], [10.283, 6.536, 24.904], [1.531, 1.611, 26.718], [3.232, 9.024, 22.582], [1.543, 1.43, 19.104], [9.189, 8.317, 18.342], [8.314, 1.147, 21.308], [3.282, 8.007, 26.294], [5.032, 1.611, 26.719], [1.528, 10.365, 22.973], [7.348, 3.27, 18.296], [10.282, 1.284, 24.907], [8.425, 5.236, 23.06], [8.606, 2.693, 22.697], [5.033, 6.861, 26.719], [6.709, 3.811, 22.6], [6.781, 9.257, 24.711], [10.281, 4.008, 24.713], [8.341, 9.04, 15.494], [6.797, 8.984, 22.671], [0.528, 7.494, 17.933], [6.784, 8.006, 26.294], [8.186, 0.493, 19.399], [9.342, 5.108, 18.434], [5.028, 4.052, 26.668], [8.529, 4.053, 26.669], [10.123, 7.856, 20.962], [6.782, 1.284, 24.907], [9.415, 2.806, 20.139], [8.534, 6.861, 26.72], [5.032, 0.171, 25.194], [6.918, 7.54, 21.003], [8.566, 7.933, 22.967], [3.282, 4.007, 24.709], [1.779, 1.143, 21.014], [5.038, 1.178, 21.454], [1.531, 0.171, 25.192], [1.324, 6.417, 19.34], [5.032, 5.421, 25.195], [5.031, 9.301, 26.668], [8.531, 0.172, 25.194], [6.782, 4.006, 24.711], [5.183, 8.485, 19.172], [3.367, 3.858, 22.576], [1.53, 9.302, 26.665], [5.066, 5.067, 22.952], [3.349, 10.338, 21.083], [3.282, 9.256, 24.71], [10.282, 2.757, 26.295], [1.519, 0.698, 17.273], [1.531, 5.422, 25.195], [1.531, 6.861, 26.719], [7.554, 4.911, 20.629], [3.465, 10.448, 17.208], [6.696, 10.368, 21.299], [8.33, 2.251, 13.088], [2.887, 5.06, 21.02], [8.423, 4.0, 19.325], [5.082, 2.579, 22.968], [6.28, 10.467, 16.959], [8.774, 4.833, 14.591], [1.872, 8.27, 14.886], [4.973, 0.812, 17.581], [1.78, 6.454, 14.409], [3.396, 8.705, 14.428], [1.088, 9.293, 18.49], [1.693, 2.262, 16.099], [6.693, 2.433, 21.063], [8.524, 7.416, 15.183], [5.069, 7.396, 20.43], [10.283, 0.102, 20.926], [1.181, 9.727, 15.573], [0.69, 8.473, 13.347], [5.144, 5.846, 19.826], [9.652, 10.043, 18.859], [8.139, 3.214, 14.477], [4.869, 2.308, 16.851], [1.539, 7.803, 22.601], [6.467, 3.971, 13.708], [9.951, 6.967, 16.103], [1.546, 5.113, 23.1], [2.035, 7.581, 16.551], [1.578, 6.317, 21.207], [5.038, 7.946, 22.374], [9.992, 0.521, 17.371], [4.964, 10.354, 23.118], [7.123, 6.709, 15.728]]}, "structure_after_r2SCAN": {"cell_angstrom": [10.5, 10.5, 32.0], "elements": "O O Si O O O O O O O Si O O O Si Si O O Si Si O O Si Si O O Si O Si Si O Si Si Si Si Si O Si Si O Si O Si O O O O O Si O O O O O O Si O O O O O O O Si O O Si O O O O O Hf O O Hf O O O O O Hf Hf Hf O Hf O O O O Hf O O O Hf O O Hf Hf O O O O O O O Hf O O O Hf Hf Hf O O O O O O O O Hf O O O Hf Hf Hf O Hf O Hf O O Hf O O O O Hf Hf Hf O O O O O O Tc O O O Tc Tc O O O O O Tc Tc O O O O Nb Tc O O O O O O Nb O O O O", "tags": "0101110100101101000010010111110001110000000001010000111101111101111110002112122122111122222122111122112112122111211221212211211212222112112212211111111111111111111111111111111111", "positions_angstrom": [[8.918, 8.432, 8.459], [3.229, 0.077, 12.36], [9.775, 1.052, 7.225], [7.959, 10.148, 10.226], [9.679, 8.208, 11.038], [5.565, 0.476, 11.116], [4.837, 8.443, 8.057], [0.392, 6.141, 12.357], [6.283, 1.078, 8.673], [0.777, 1.049, 6.638], [5.8, 7.355, 11.244], [5.702, 6.305, 5.629], [0.903, 0.75, 11.28], [4.891, 6.69, 10.063], [7.134, 6.383, 6.501], [2.095, 1.246, 12.293], [3.78, 4.45, 5.374], [2.109, 9.531, 5.513], [1.842, 8.138, 6.355], [5.511, 2.351, 8.027], [8.673, 7.219, 13.272], [2.535, 3.349, 7.328], [4.111, 5.93, 6.024], [8.486, 3.431, 10.505], [6.579, 3.515, 7.804], [7.263, 2.706, 15.891], [0.311, 1.645, 10.059], [5.035, 4.072, 11.457], [10.062, 7.537, 12.46], [8.456, 8.622, 10.013], [4.159, 5.885, 7.648], [8.142, 3.76, 7.527], [2.794, 3.078, 8.897], [0.854, 2.697, 14.718], [3.414, 4.06, 11.403], [1.567, 5.493, 13.298], [8.94, 2.442, 6.926], [2.239, 0.499, 6.211], [9.228, 8.556, 6.868], [8.087, 7.658, 6.099], [5.133, 6.892, 8.492], [8.111, 5.044, 6.502], [3.501, 2.99, 6.063], [4.367, 2.756, 9.096], [4.866, 2.257, 6.553], [9.989, 2.853, 10.798], [2.849, 6.98, 5.706], [7.765, 4.513, 11.472], [3.508, 9.333, 8.386], [3.264, 0.193, 7.492], [6.653, 6.576, 8.043], [2.259, 8.384, 7.924], [7.178, 7.759, 10.501], [2.871, 5.205, 12.408], [2.864, 2.596, 11.845], [4.32, 9.974, 11.334], [0.204, 7.961, 6.411], [2.717, 4.33, 9.95], [7.483, 2.188, 10.577], [6.067, 6.274, 12.394], [4.961, 8.587, 11.874], [1.42, 1.536, 13.723], [8.663, 4.085, 9.038], [6.832, 0.799, 10.17], [3.524, 9.724, 9.937], [9.776, 2.62, 14.973], [6.321, 4.669, 12.26], [1.668, 2.044, 9.296], [1.192, 4.162, 14.109], [9.102, 10.183, 6.616], [2.8, 1.732, 5.28], [9.939, 0.973, 8.845], [9.531, 8.081, 26.342], [4.39, 1.239, 19.329], [2.612, 2.512, 21.267], [6.031, 2.833, 26.345], [9.544, 5.377, 21.253], [0.784, 4.126, 26.717], [2.531, 1.358, 24.955], [2.545, 7.76, 20.836], [9.529, 9.332, 24.759], [2.531, 2.832, 26.343], [7.892, 6.688, 21.55], [9.555, 9.254, 22.564], [0.24, 2.614, 22.212], [9.487, 3.96, 22.721], [7.781, 1.687, 26.769], [2.531, 6.609, 24.957], [6.032, 6.608, 24.957], [7.779, 9.376, 26.717], [7.781, 5.496, 25.244], [7.859, 10.528, 23.029], [9.532, 6.61, 24.953], [0.78, 1.685, 26.767], [2.486, 9.14, 22.615], [0.852, 1.577, 19.107], [8.614, 8.428, 18.208], [7.579, 1.214, 21.287], [2.531, 8.082, 26.344], [4.28, 1.686, 26.768], [0.781, 10.431, 23.028], [6.232, 3.376, 18.393], [9.53, 1.359, 24.956], [7.687, 5.332, 23.123], [7.833, 2.787, 22.699], [4.282, 6.936, 26.769], [5.994, 3.89, 22.635], [6.03, 9.331, 24.76], [9.53, 4.083, 24.762], [7.914, 8.575, 15.334], [6.035, 9.092, 22.706], [-0.016, 7.64, 17.872], [6.032, 8.081, 26.344], [7.482, 0.504, 19.402], [8.236, 5.18, 18.485], [4.277, 4.126, 26.717], [7.777, 4.128, 26.719], [9.343, 7.95, 21.012], [6.031, 1.359, 24.957], [8.502, 2.886, 20.04], [7.783, 6.935, 26.769], [4.281, 0.245, 25.244], [6.162, 7.669, 21.034], [7.8, 8.024, 23.02], [2.531, 4.082, 24.759], [1.01, 1.227, 20.995], [4.278, 1.302, 21.469], [0.78, 0.246, 25.242], [0.554, 6.552, 19.381], [4.281, 5.496, 25.244], [4.28, 9.376, 26.717], [7.779, 0.247, 25.244], [6.03, 4.081, 24.761], [4.476, 8.598, 19.194], [2.67, 4.023, 22.629], [0.779, 9.376, 26.715], [4.326, 5.189, 23.014], [2.616, 10.441, 21.113], [2.531, 9.33, 24.76], [9.531, 2.832, 26.345], [0.906, 0.81, 17.28], [0.78, 5.496, 25.244], [0.78, 6.936, 26.769], [6.696, 5.016, 20.779], [2.856, 10.516, 17.313], [5.94, 10.48, 21.338], [8.028, 2.079, 13.246], [2.15, 5.217, 21.078], [7.38, 4.05, 19.381], [4.369, 2.694, 22.991], [5.672, 10.337, 17.184], [8.694, 4.903, 14.471], [1.564, 8.424, 14.971], [4.395, 0.826, 17.622], [1.92, 6.678, 14.354], [3.05, 9.09, 14.694], [0.444, 9.458, 18.529], [1.465, 2.326, 16.174], [5.958, 2.536, 21.063], [8.204, 6.949, 15.062], [4.309, 7.518, 20.451], [9.555, 0.173, 20.932], [0.66, 9.785, 15.669], [0.483, 8.543, 13.4], [4.376, 5.973, 19.836], [8.991, 10.149, 18.781], [8.027, 3.228, 14.49], [4.44, 2.212, 16.694], [0.8, 7.875, 22.608], [6.418, 4.014, 13.717], [9.537, 6.719, 16.228], [0.795, 5.153, 23.15], [1.597, 7.665, 16.622], [0.771, 6.406, 21.232], [4.276, 8.046, 22.415], [9.359, 0.693, 17.344], [4.21, 10.457, 23.159], [6.745, 6.275, 15.493]]}, "run_times": ["melt and quench of 2 cells with the learned potential PET-MAD, 64 runs (178 atoms): 2,289 to 5,426 s each on 4 vCPUs (AMD EPYC, Intel Xeon).", "r²SCAN relaxation, 127 runs (178 atoms): 216 to 880 s each on 16 vCPUs (AMD EPYC, Intel Xeon).", "HSE06 single point, 4 runs (178 atoms): 954 to 1,669 s each on 16 vCPUs (AMD EPYC, Intel Xeon)."]}